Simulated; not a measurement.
{"formula": "CaGd4ON4", "space_group": "I4/m", "property": "magnetocrystalline anisotropy and orbital moments", "method": {"name": "r²SCAN with spin–orbit coupling, in the projected form, by second variation, and then self-consistently, without the spins' canting", "program": "dft", "known_error": "On insulators of Gd and Eu in our tests, the results that passed our checks missed the measured anisotropy by up to 0.4 meV for each such atom. r²SCAN has no unique form for spins that can tilt. On 60 random magnets with small cells, in the DFT code but with older PAW data and coarser k-meshes, the spin–orbit part in its multicollinear form, which we trust less, differed from the projected form's by a median of 21%, and had the other sign for 6."}, "notes": ["A half-filled f shell has next to no orbital moment, so its own anisotropy is small. In our tests on gadolinium and on compounds of it and of europium, the results that passed our checks missed the measured anisotropy by up to 0.4 meV for each such atom in insulators, in r²SCAN, and by up to 1.8 in metals, in PBEsol.", "The anisotropy is for 0 K, and includes the dipolar energy. We haven't tested the orbital moments against measurements.", "The remaining notes are on the crystal's structure and ground state.", "r²SCAN can choose the wrong magnetic order, or give one to a crystal that really has none."], "caution": "Some of these results are doubtful; see the notes after them.", "values": {"anisotropy_constant_MJ_per_m3": 0.074, "anisotropy_energy_meV_per_magnetic_atom": 0.018, "easy_axis": "c", "direction_is_clear_of_the_known_error": false, "spin_magnetisation_T": 2.15, "orbital_moments_μB": {"spins along c": {"Gd": 0.012}, "spins along a": {"Gd": 0.011}}}, "structure": {"cell": {"a": 7.84, "c": 4.945}, "sites": [["Ca", "2a", 0, 0, 0], ["Gd", "8h", 0.1969, 0.3969, 0], ["O", "2b", 0, 0, 0.5], ["N", "8h", 0.1033, 0.6927, 0]], "relaxed_in": "r²SCAN", "starting_structure": "a calculated one, made by putting other elements into a structure from the Materials Project or the Crystallography Open Database and relaxing it with the learned potential PET-OMat"}, "ground_state": {"method": "r²SCAN", "program": "dft", "energy_above_hull_meV_per_atom": 36, "magnetic_order": "ferromagnetic"}, "notes_on_the_results": {"notes": ["Spin–orbit coupling is added to the collinear state by second variation, and then self-consistently. In r²SCAN the spin moments within atomic spheres are Gd 6.90, N −0.11 μB. Without spin–orbit coupling, and on a rough k-mesh, the gap is about 0.2 eV. With the coupling, the narrowest in the self-consistent runs is 0.20 eV.", "The easy axis comes out as c. Spins at right angles to it, along a, cost 0.0176 meV per magnetic atom more, so K = 0.074 MJ/m³, to within about 0.004 from the k-points and their smearing. K is less than semilocal functionals can miss by for half-filled f shells, so which direction is easier isn't settled.", "In meV per magnetic atom, the energy along a less that along c is made of +0.0064 from spin–orbit coupling in second variation, −0.0001 from making it self-consistent and +0.0114 from the dipolar fields between the atoms (without a sample's shape). Half the change in each element's spin–orbit energy is Ca −0.0008, Gd +0.0093, O +0.0020, N −0.0005. That splits what two elements cause together equally between them, and would add up to the first part if second order were exact. Here the shares add up to +0.0100, which is far from it, so they are at best a rough guide to which element causes the anisotropy.", "Orbital moments are means over a site's atoms, projected on orthogonalised (Löwdin) atomic orbitals, in second variation, and positive where parallel to the atom's spin.", "The anisotropy field 2|K|/M would be 0.087 T and the hardness 0.14, but no field, magnetic hardness or energy product is given as a value, since K's sign isn't settled.", "The dipolar part is summed over the spin density of the run without spin–orbit coupling. It leaves out each atom's field on itself, taking an atom to be all the points that lie nearest to it. With touching spheres as the atoms, it would be +0.0118 meV per magnetic atom, in place of +0.0114.", "In its projected form, r²SCAN sees the spin density only along the direction that is being tested, so a tilt of the spins away from that direction has no exchange field. Symmetry lets the spins cant when they lie along some of these directions. The projected form leaves out the energy of that canting, which can exceed the whole anisotropy, and reverse its sign. Second variation in the multicollinear form, which includes canting but can also give an ion a false anisotropy, above all one of spin ½, would make the whole energy along a less that along c +0.0211 meV per magnetic atom, in place of +0.0176.", "The finest k-mesh has 1,728 points, with a smearing of 0.05 eV. The directions are compared by their free energies at that smearing. The PAW data and the cutoff, of 594 eV, are the defaults of the DFT code.", "The remaining notes are on the crystal's structure and ground state.", "The gap depends on the magnetic order: on the k-points of the final runs in r²SCAN, an order with opposed spins at +2.3 meV per Gd has a gap about 0.4 eV wider than the given order's.", "In r²SCAN, a gap as narrow as this crystal's is often half the real one, or less."]}, "run_times": {"this_property": ["r²SCAN single point (10 atoms, 6×6×6 k-mesh, spin-polarised): 5 s on 16 vCPUs (Intel Xeon).", "NumPy and SciPy, dipolar sum over the spin density: 2 s on 16 vCPUs (Intel Xeon).", "r²SCAN single point with force-theorem magnetic anisotropy, continued from the converged state (10 atoms, 6×6×6 k-mesh, 12×12×12 k-mesh for the non-self-consistent bands, spin-polarised): 43 s on 16 vCPUs (Intel Xeon).", "r²SCAN+SOC single point, 2 runs (10 atoms, 12×12×12 k-mesh, non-collinear): 68 s to 2.8 min each on 16 vCPUs (Intel Xeon).", "r²SCAN single point with force-theorem magnetic anisotropy (10 atoms, 6×6×6 k-mesh, 12×12×12 k-mesh for the non-self-consistent bands, spin-polarised): 72 s on 16 vCPUs (Intel Xeon).", "Together these used 95 vCPU-minutes."]}}